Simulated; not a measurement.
{"formula": "La2Rh9B6", "space_group": "P6/mmm", "property": "Bader charges", "method": {"name": "r²SCAN, with Bader's analysis of the density", "program": "our DFT code", "known_error": "In our tests on over 100 crystals, our DFT code's and VASP's mean charges of an element differed by 0.01 e in the median, and by about 0.3 e at most, in perchlorates, where our DFT code's match a calculation with all the electrons."}, "notes": ["Sites are numbered by element in the order of the structure's list, and are given only where an element's atoms differ by 0.05 e or more.", "A Bader charge is not an oxidation state: in a salt it's usually smaller, and in an alloy it also counts how the atoms share the space.", "Our own script averages the atoms' charges, and gives any maximum of the density on a bond between two like atoms of a non-metal or metalloid to those atoms.", "Electrons between the atoms, as in an electride, count as an atom's unless the density has a maximum there."], "values": {"mean_charges_e": {"La": 1.66, "Rh": -0.34, "B": -0.04}, "charges_of_unlike_sites_e": {"Rh1": -0.39, "Rh2": -0.32, "B1": 0.01, "B2": -0.06}, "mean_basin_volumes_Å3": {"La": 20.3, "Rh": 16.6, "B": 7.6}}, "structure": {"cell": {"a": 5.655, "c": 8.514}, "sites": [["La", "2e", 0, 0, 0.2141], ["Rh", "3f", 0.5, 0, 0], ["Rh", "6i", 0.5, 0, 0.3369], ["B", "2d", "1/3", "2/3", 0.5], ["B", "4h", "1/3", "2/3", 0.1662]], "relaxed_in": "r²SCAN", "starting_structure": "a calculated one from the Materials Project"}, "ground_state": {"method": "r²SCAN", "program": "our DFT code", "energy_above_hull_meV_per_atom": 0, "magnetic_order": "none"}, "run_times": {"this_property": ["Our DFT code, r²SCAN single point with Bader charges (17 atoms, 486 k-points): 2.0 min on 4 vCPUs (Intel Xeon)."]}}